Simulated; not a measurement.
{"formula": "Si2BAs", "space_group": "I-42d", "property": "Seebeck coefficient against doping and temperature", "of": {"carriers": "holes"}, "method": {"name": "Boltzmann equation at a constant relaxation time, on HSE06's bands with spin–orbit coupling, as our own script fitted them to its levels and r²SCAN's", "program": "The DFT code and BoltzTraP2 26.3.1", "known_error": "In our tests on 16 doped crystals with gaps under 1 eV in r²SCAN, it missed 66 measured coefficients by 20 μV/K in the median, and nine in ten by under 70."}, "notes": ["Each mass is that of one parabolic band with as many holes and the same conductivity or Seebeck coefficient. Those are of the holes alone, and count the undoped crystal's own among them.", "The values without an axis are for grains of all orientations side by side.", "While one sign of carrier conducts, the coefficient depends on how the relaxation time changes with energy, and not on its length. The second set of values has scattering in proportion to the density of states, which in doped crystals missed measurements by more, nearly always falling short, and sometimes had the wrong sign.", "Doping only moves the Fermi level in the static crystal's bands, which is crude at 10²¹ per cm³. Phonon drag and polarons are left out, and whether the crystal can be so doped or so heated isn't calculated."], "caution": "Some of these results are doubtful; see the notes after them.", "structure": {"cell": {"a": 5.085, "c": 10.043}, "sites": [["Si", "8d", 0.188, 0.25, 0.125], ["B", "4a", 0, 0, 0], ["As", "4b", 0, 0, 0.5]], "relaxed_in": "r²SCAN", "starting_structure": "a calculated one from the Alexandria database"}, "values": {"net_doping_per_cm3": [1e+18, 1e+19, 1e+20, 1e+21], "seebeck_coefficient_microvolt_per_K": {"300 K": [440, 258, 119, 41], "600 K": [544, 382, 206, 78], "900 K": [93, 403, 264, 109]}, "seebeck_coefficient_with_scattering_by_density_of_states_microvolt_per_K": {"300 K": [321, 150, 58, 25], "600 K": [433, 272, 122, 48], "900 K": [-8, 296, 178, 70]}, "seebeck_coefficient_by_axis_microvolt_per_K": {"a": {"300 K": [443, 261, 120, 40], "600 K": [532, 383, 205, 76], "900 K": [2, 386, 262, 108]}, "c": {"300 K": [434, 251, 116, 43], "600 K": [569, 380, 206, 81], "900 K": [468, 445, 267, 112]}}, "conductivity_over_relaxation_time_1e18_per_ohm_m_s": {"300 K": [0.073, 0.72, 6.8, 65], "600 K": [0.071, 0.68, 6.7, 64], "900 K": [0.29, 0.72, 6.6, 64]}, "conductivity_over_relaxation_time_by_axis_1e18_per_ohm_m_s": {"a": {"300 K": [0.074, 0.73, 7.2, 66], "600 K": [0.075, 0.71, 7.0, 66], "900 K": [0.35, 0.76, 6.8, 65]}, "c": {"300 K": [0.071, 0.69, 6.2, 61], "600 K": [0.065, 0.63, 6.1, 61], "900 K": [0.17, 0.64, 6.1, 61]}}, "undoped_seebeck_coefficient_microvolt_per_K": {"300 K": -157, "600 K": -69, "900 K": -27}, "undoped_seebeck_coefficient_with_scattering_by_density_of_states_microvolt_per_K": {"300 K": 56, "600 K": -87, "900 K": -107}, "undoped_seebeck_coefficient_by_axis_microvolt_per_K": {"a": {"300 K": -364, "600 K": -185, "900 K": -116}, "c": {"300 K": 949, "600 K": 554, "900 K": 430}}, "undoped_conductivity_over_relaxation_time_1e18_per_ohm_m_s": {"300 K": 2e-05, "600 K": 0.021, "900 K": 0.29}, "undoped_conductivity_over_relaxation_time_by_axis_1e18_per_ohm_m_s": {"a": {"300 K": 2.6e-05, "600 K": 0.027, "900 K": 0.36}, "c": {"300 K": 9.6e-06, "600 K": 0.0099, "900 K": 0.14}}, "undoped_carriers_of_each_sign_per_cm3": {"300 K": 120000000000000.0, "600 K": 1.4e+17, "900 K": 2e+18}, "fermi_level_below_the_valence_band_top_eV": {"300 K": [-0.05, 0.02, 0.12, 0.35], "600 K": [-0.18, -0.06, 0.08, 0.34], "900 K": [-0.27, -0.16, 0.03, 0.33]}, "conductivity_mass_in_electron_masses": {"300 K": [0.39, 0.39, 0.41, 0.44], "600 K": [0.41, 0.41, 0.42, 0.44], "900 K": [0.42, 0.42, 0.43, 0.44]}, "seebeck_mass_in_electron_masses": {"300 K": [0.66, 0.72, 0.96, 1.4], "600 K": [0.96, 0.98, 1.1, 1.3], "900 K": [1.1, 1.1, 1.2, 1.3]}, "highest_power_factor_over_relaxation_time_1e10_W_per_m_K2_s": {"300 K": 12, "600 K": 40, "900 K": 76}, "doping_at_that_power_factor_per_cm3": {"300 K": 5e+20, "600 K": 7e+20, "900 K": 9e+20}, "seebeck_coefficient_at_that_power_factor_microvolt_per_K": {"300 K": 59, "600 K": 97, "900 K": 118}, "with_a_coefficient_of_at_least_100_microvolt_per_K": {"highest_power_factor_over_relaxation_time_1e10_W_per_m_K2_s": {"300 K": 10, "600 K": 40}, "doping_at_that_power_factor_per_cm3": {"300 K": 2e+20, "600 K": 6e+20}, "seebeck_coefficient_at_that_power_factor_microvolt_per_K": {"300 K": 101, "600 K": 101}}, "gap_of_these_bands_eV": 0.58}, "ground_state": {"method": "r²SCAN", "program": "dft", "energy_above_hull_meV_per_atom": 20, "magnetic_order": "none"}, "notes_on_the_results": {"notes": ["The bands are r²SCAN's, corrected by a fit to HSE06's own levels at 48 k-points. Near the edges the fit misses a point that is left out of it by about 1 meV, on average.", "The bands have a gap of 0.58 eV, against a gap of 0.22 eV in r²SCAN with spin–orbit coupling.", "Within 0.3 eV of their top, the valence bands have maxima at Γ (one valley), at Γ (one valley, 0.06 eV lower) and at Γ (one valley, 0.25 eV lower).", "The sums count the calculated bands' states within 1.2 eV of the band edges, with BoltzTraP2's limit on the Fermi function's argument (fd._FD_XMAX) set to 60. For the second set, our script finds the mean squared velocity at each energy in bins of 0.005 meV, on up to eight randomly shifted k-meshes.", "BoltzTraP2 interpolated the bands from 321 k-points that symmetry leaves distinct, and misses further points near the edges by about 2 meV. As a check, the sums were repeated with those further points in the interpolation, with other random shifts. That changes the given tables of Seebeck coefficients and conductivities by 5% or less, with a coefficient's size taken as at least 86 μV/K and at most 500.", "The undoped crystal's own electrons and holes change the coefficient by 10 μV/K or more up to 10¹⁸ per cm³ at 600 K and up to 10¹⁹ at 900 K, and the second set's often at heavier doping and lower temperature too. Those values hang on the gap, and on giving electrons and holes the same relaxation time.", "The undoped values hang on the gap, and the coefficient above all on the assumption that electrons and holes have the same relaxation time. At 300 K the two sets disagree even in its sign, so the bands alone don't settle it. At 300 K they hold only for a perfect crystal, since a real one's defects can outnumber so few carriers.", "The highest power factor is sought among the dopings of 10¹⁷ to 10²¹ per cm³ that give the coefficient the carriers' own sign, and leave the Fermi level within 0.5 eV of the gap. At 300 and 600 K its coefficient is under 100 μV/K in size, so the carriers' own conduction of heat would leave a poor thermoelectric.", "The remaining notes are on the crystal's structure and ground state.", "In r²SCAN, a gap as narrow as this crystal's is often half the real one, or less."]}, "run_times": {"this_property": ["r²SCAN+SOC single point with band energies, 4 runs (8 atoms, 128 k-points): from 12 s (bands at 55 k-points) to 29 s (bands at 161 k-points) on 16 vCPUs (AMD EPYC), summing to 71 s.", "r²SCAN+SOC single point with band energies (8 atoms, 128 k-points, bands at 12 k-points): 17 s on 4 vCPUs (AMD EPYC).", "Gaussian-process model of a hybrid's correction to the bands, 3 runs: 1 to 2 s each on 4 vCPUs (AMD EPYC), summing to 4 s.", "HSE06+SOC single point with band energies, 2 runs (8 atoms, 75 k-points, light settings): 94 s (bands at 16 k-points) and 96 s (bands at 20 k-points) on 16 vCPUs (AMD EPYC).", "BoltzTraP2, band interpolation and Boltzmann transport, 2 runs (8 atoms, 10 bands): 25 s (321 irreducible k-points) and 36 s (353 irreducible k-points) on 4 vCPUs (AMD EPYC).", "BoltzTraP2, band interpolation and search for valleys (8 atoms, 10 bands, 321 irreducible k-points): 18 s on 4 vCPUs (AMD EPYC).", "Together these used 76 vCPU-minutes."]}}